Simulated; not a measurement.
{"material": "amorphous SiO₂/largely crystalline HfO₂ with an oxide layer of 50% Mg and 50% Y", "family": "dipole layers between amorphous silica and largely crystalline hafnia", "design": {"dopant": "Mg", "codopant": "Y", "share": 50}, "added_cations_1e14_per_cm2": {"Mg": 3.63, "Y": 3.63}, "method": "Learned potentials made this structure. NEP89 quenched the two films, and PET-MAD relaxed them, and then, with every mass set to 25 u, melted the middle of the stack at 5000 K, held it at 3200 K for 4.5 ps, cooled it to 1400 K in 9 ps and then to 100 K, and relaxed it. r²SCAN at 500 eV (PAW, Γ point, dipole correction) then relaxed it for up to 12 steps, towards 0.12 eV/Å. Atoms tagged 0 stayed where the potentials put them, and those tagged 2 moved as one body. The undoped stacks' and crystalline oxides' values were calculated beforehand in the DFT code, with the same PAW files. A threshold shift is the vacuum step of a blank, which is the same stack with a layer of HfO₂, less this stack's.", "check_against_measurements": "This method missed its check: for six elements, differences between mean shifts were 0.32 V off, where 0.25 was allowed and predicting no change gives 0.44. That supports a large change's direction, and not its size. The other quantities are unchecked. Measured with Y alone, in other stacks: −0.14 V for 0.1 nm of its oxide, and −0.22 V for 0.7 nm (Zheng et al., IEEE Transactions on Electron Devices, 2022).", "limits": "There is no silicon channel, gate metal or fixed charge, and the layer was put at the interface by hand. The potentials have no explicit long-range electrostatics. PET-MAD's energies favour large dipoles more than r²SCAN's do, so it probably exaggerates differences between layers. The slab's free faces can set its gap. The melt's height is fixed by an assumed volume for each oxide, which the added thickness mostly repeats.", "note": "This is one small glass. Its step scatters from glass to glass by 0.6 to 1.2 V, depending on the layer, so only the mean of many is a prediction. A state's shares are as the DFT code divides it among the atoms, and another division would give other shares.", "zero_of_the_shifts": "The blank only adds HfO₂ to HfO₂, which should shift nothing, yet its vacuum step lies 0.26 ± 0.05 V from that of the stack with no layer, for an unknown cause. So the zero of these shifts is unsure by about that much, and those from the blank were mostly more negative than the measured ones.", "threshold_shift_of_all_cells_V": {"mean": -0.422, "standard_error": 0.072, "cells": 128, "mean_from_the_stack_with_no_layer": -0.158}, "r2SCAN": {"vacuum_step_hafnia_less_silica_eV": -1.152, "slab_gap_eV": 4.005, "highest_filled_state_shares": {"O": 0.92, "Si": 0.0, "Hf": 0.01, "Y": 0.03, "Mg": 0.04}, "lowest_empty_state_shares": {"O": 0.42, "Si": 0.0, "Hf": 0.57, "Y": 0.0, "Mg": 0.0}, "threshold_shift_V": -0.078, "largest_force_left_eV_per_angstrom": 0.094, "dopants": {"Mg": {"effective_coordination_number": 4.97, "oxygen_bond_angstrom": 2.061, "share_of_its_oxygens_on_Si": 0.17, "share_of_its_oxygens_on_Hf": 0.72}, "Y": {"effective_coordination_number": 5.45, "oxygen_bond_angstrom": 2.263, "share_of_its_oxygens_on_Si": 0.28, "share_of_its_oxygens_on_Hf": 0.61}}, "Si_O_Si_bridges": 45, "oxygens_on_one_Si": 6, "O_O_bonds": 0}, "structure_from_the_learned_potentials": {"cell_angstrom": [10.5, 10.5, 29.0], "elements": "O Si O O Si Si O O O O O Si O Si O Si O O Si O O O O Si Si O Si O Si O Si O O O Si Si O O Si O O O Si O Si O Si Si Si O O O Si Si O O O Si O O O O O O O Si O O O O O O O O O Hf Hf O O O O O O O O Hf O O O O O O O Hf O O O O O O Hf Hf O O O O Hf O Hf Hf O O O Hf Hf O O O O Hf O O O Hf O Hf O O O Hf Hf Hf O Hf O Hf O Hf Hf Hf Hf O O Hf O O O O O O O Y Y Mg Mg Mg O Mg Y O Y O", "tags": "100000110010011000101101101111001010101110010001001100001110001000001010212211122222122112221212211112211111122111121221112122222222221111221111111111111111111111", "positions_angstrom": [[8.337, 9.508, 9.9], [5.124, 1.172, 6.5], [5.323, 3.706, 8.838], [8.865, 1.651, 6.203], [7.66, 2.62, 6.722], [10.136, 1.412, 7.173], [8.399, 0.748, 13.199], [4.012, 0.402, 10.742], [8.237, 4.099, 6.47], [4.528, 6.225, 8.844], [0.28, 8.285, 12.448], [8.641, 9.618, 8.33], [7.549, 8.554, 5.478], [2.919, 4.468, 14.209], [3.006, 3.675, 12.722], [0.167, 6.698, 8.864], [8.772, 8.165, 7.628], [3.753, 8.69, 9.305], [2.996, 10.076, 9.745], [9.89, 0.076, 8.052], [9.594, 4.074, 10.413], [5.408, 1.205, 13.094], [0.75, 8.021, 8.068], [9.617, 7.332, 11.8], [1.246, 9.676, 12.25], [2.434, 0.303, 8.364], [7.224, 8.806, 10.839], [8.138, 8.011, 11.929], [2.234, 3.909, 11.303], [3.312, 4.435, 10.244], [5.025, 7.752, 8.889], [9.002, 6.321, 5.66], [6.155, 1.792, 10.568], [10.246, 2.674, 8.202], [9.584, 1.451, 12.4], [6.013, 2.256, 9.035], [0.411, 0.497, 12.774], [3.163, 4.462, 7.441], [10.325, 2.71, 9.87], [1.081, 4.944, 11.802], [6.3, 9.83, 11.678], [3.552, 1.296, 6.12], [1.809, 5.321, 7.138], [2.403, 9.368, 13.301], [9.44, 5.14, 6.688], [1.423, 5.681, 8.692], [2.34, 0.419, 6.754], [10.029, 4.468, 11.944], [8.935, 7.883, 6.02], [7.305, 10.165, 7.606], [1.693, 9.774, 10.689], [9.785, 3.093, 12.828], [4.047, 4.688, 8.833], [1.264, 8.144, 6.519], [5.156, 1.198, 8.138], [0.493, 4.634, 6.418], [6.24, 7.872, 9.966], [5.406, 0.723, 11.563], [9.594, 1.519, 10.735], [9.471, 5.82, 8.166], [0.996, 1.225, 6.348], [10.416, 8.448, 5.615], [9.366, 5.86, 12.473], [2.024, 6.709, 6.272], [6.22, 2.295, 6.01], [6.49, 9.203, 6.557], [7.465, 2.416, 8.326], [5.609, 8.139, 7.413], [10.126, 7.137, 10.287], [2.268, 9.375, 6.232], [1.376, 2.752, 10.479], [5.518, 10.246, 5.823], [4.409, 5.069, 23.472], [0.009, 5.092, 19.796], [6.893, 10.317, 21.704], [8.368, 3.318, 23.091], [9.541, 7.057, 19.421], [5.534, 8.436, 19.873], [5.544, 3.286, 17.748], [1.643, 3.314, 21.705], [4.411, 8.566, 23.468], [6.89, 3.319, 21.708], [9.616, 3.326, 21.504], [4.411, 1.568, 23.469], [7.339, 4.019, 15.537], [5.778, 5.069, 21.998], [4.368, 10.32, 21.511], [2.858, 6.541, 17.679], [6.912, 1.208, 15.982], [1.643, 6.814, 21.707], [1.969, 1.562, 23.519], [9.663, 1.57, 23.457], [5.547, 1.688, 19.872], [0.53, 5.065, 21.99], [7.944, 8.636, 15.993], [7.223, 8.569, 23.52], [1.968, 5.062, 23.52], [0.129, 9.909, 17.563], [0.394, 8.533, 19.903], [0.349, 1.545, 19.872], [6.719, 1.664, 17.913], [0.533, 8.564, 21.988], [4.365, 6.82, 21.513], [8.191, 6.501, 17.948], [8.432, 8.778, 19.275], [2.608, 8.404, 15.861], [9.389, 7.168, 16.221], [4.199, 1.459, 15.635], [2.676, 2.13, 16.558], [0.533, 1.564, 21.987], [7.224, 1.567, 23.518], [5.43, 6.687, 17.631], [5.749, 10.369, 18.002], [9.817, 10.284, 19.365], [4.247, 3.376, 19.329], [1.969, 8.566, 23.519], [4.455, 4.595, 14.782], [6.892, 6.817, 21.709], [1.646, 10.315, 21.702], [10.472, 10.477, 15.674], [0.273, 6.94, 17.764], [5.528, 5.057, 19.777], [9.662, 5.07, 23.464], [9.659, 3.096, 19.32], [9.663, 8.566, 23.46], [8.369, 6.816, 23.092], [4.363, 3.323, 21.514], [9.616, 6.819, 21.503], [7.221, 5.067, 23.522], [3.114, 3.314, 23.098], [8.369, 10.316, 23.089], [5.78, 1.567, 21.997], [9.619, 10.318, 21.503], [3.116, 10.314, 23.095], [2.901, 5.134, 19.835], [4.177, 6.83, 19.317], [8.457, 1.264, 18.958], [1.605, 5.125, 18.301], [3.115, 6.814, 23.098], [5.781, 8.568, 21.997], [4.296, 10.338, 19.377], [3.271, 1.389, 18.574], [0.265, 3.562, 17.714], [9.138, 3.636, 16.118], [2.064, 3.502, 15.194], [3.159, 8.74, 19.011], [1.787, 0.534, 15.702], [9.768, 5.427, 15.487], [9.672, 1.762, 15.714], [5.165, 8.822, 15.0], [10.441, 8.46, 15.12], [6.862, 10.048, 14.474], [5.734, 2.784, 14.771], [1.577, 7.77, 14.254], [1.779, 8.371, 17.645], [3.461, 9.98, 14.956], [8.16, 3.589, 18.033], [6.654, 5.007, 17.938], [4.14, 6.916, 15.726], [2.961, 3.775, 17.76], [6.762, 8.422, 17.888], [2.469, 6.036, 14.249]]}, "structure_after_r2SCAN": {"cell_angstrom": [10.5, 10.5, 29.0], "elements": "O Si O O Si Si O O O O O Si O Si O Si O O Si O O O O Si Si O Si O Si O Si O O O Si Si O O Si O O O Si O Si O Si Si Si O O O Si Si O O O Si O O O O O O O Si O O O O O O O O O Hf Hf O O O O O O O O Hf O O O O O O O Hf O O O O O O Hf Hf O O O O Hf O Hf Hf O O O Hf Hf O O O O Hf O O O Hf O Hf O O O Hf Hf Hf O Hf O Hf O Hf Hf Hf Hf O O Hf O O O O O O O Y Y Mg Mg Mg O Mg Y O Y O", "tags": "100000110010011000101101101111001010101110010001001100001110001000001010212211122222122112221212211112211111122111121221112122222222221111221111111111111111111111", "positions_angstrom": [[8.328, 9.507, 9.899], [5.124, 1.172, 6.5], [5.323, 3.706, 8.838], [8.865, 1.651, 6.203], [7.66, 2.62, 6.722], [10.136, 1.412, 7.173], [8.393, 0.6, 13.028], [3.966, 0.417, 10.712], [8.237, 4.099, 6.47], [4.528, 6.225, 8.844], [0.25, 8.281, 12.299], [8.641, 9.618, 8.33], [7.549, 8.554, 5.478], [2.827, 4.373, 14.07], [2.99, 3.537, 12.62], [0.167, 6.698, 8.864], [8.772, 8.165, 7.628], [3.753, 8.69, 9.305], [2.981, 10.07, 9.717], [9.89, 0.076, 8.052], [9.563, 4.04, 10.39], [5.36, 1.167, 13.043], [0.75, 8.021, 8.068], [9.563, 7.31, 11.756], [1.222, 9.647, 12.118], [2.434, 0.303, 8.364], [7.207, 8.796, 10.816], [8.088, 7.99, 11.92], [2.208, 3.846, 11.24], [3.286, 4.429, 10.218], [5.025, 7.752, 8.889], [9.002, 6.321, 5.66], [6.15, 1.771, 10.555], [10.246, 2.674, 8.202], [9.564, 1.392, 12.32], [6.013, 2.256, 9.035], [0.396, 0.444, 12.711], [3.163, 4.462, 7.441], [10.308, 2.688, 9.846], [1.051, 4.869, 11.761], [6.241, 9.805, 11.622], [3.552, 1.296, 6.12], [1.809, 5.321, 7.138], [2.434, 9.286, 13.071], [9.44, 5.14, 6.688], [1.423, 5.681, 8.692], [2.34, 0.419, 6.754], [9.996, 4.428, 11.92], [8.935, 7.883, 6.02], [7.305, 10.165, 7.606], [1.623, 9.781, 10.562], [9.724, 3.035, 12.784], [4.047, 4.688, 8.833], [1.264, 8.144, 6.519], [5.156, 1.198, 8.138], [0.493, 4.634, 6.418], [6.249, 7.843, 9.946], [5.362, 0.71, 11.519], [9.587, 1.478, 10.67], [9.471, 5.82, 8.166], [0.996, 1.225, 6.348], [10.416, 8.448, 5.615], [9.338, 5.835, 12.422], [2.024, 6.709, 6.272], [6.22, 2.295, 6.01], [6.49, 9.203, 6.557], [7.465, 2.416, 8.326], [5.609, 8.139, 7.413], [10.038, 7.117, 10.243], [2.268, 9.375, 6.232], [1.364, 2.706, 10.405], [5.518, 10.246, 5.823], [4.363, 4.872, 23.072], [-0.023, 4.894, 19.396], [6.847, 10.121, 21.304], [8.322, 3.121, 22.691], [9.48, 6.859, 19.026], [5.488, 8.245, 19.483], [5.506, 3.077, 17.332], [1.597, 3.118, 21.306], [4.365, 8.37, 23.069], [6.844, 3.122, 21.309], [9.57, 3.13, 21.104], [4.365, 1.371, 23.069], [7.244, 4.031, 15.38], [5.732, 4.872, 21.599], [4.322, 10.123, 21.112], [2.808, 6.373, 17.32], [6.865, 1.114, 15.716], [1.597, 6.618, 21.308], [1.923, 1.366, 23.119], [9.617, 1.373, 23.058], [5.492, 1.512, 19.484], [0.484, 4.868, 21.591], [7.964, 8.558, 15.652], [7.177, 8.372, 23.12], [1.922, 4.866, 23.121], [0.057, 9.729, 17.19], [0.347, 8.322, 19.5], [0.326, 1.333, 19.483], [6.687, 1.475, 17.655], [0.487, 8.367, 21.588], [4.319, 6.623, 21.113], [8.138, 6.325, 17.535], [8.381, 8.577, 18.899], [2.587, 8.308, 15.6], [9.338, 6.958, 15.849], [3.999, 1.336, 15.45], [2.423, 1.95, 16.321], [0.487, 1.367, 21.588], [7.178, 1.37, 23.119], [5.394, 6.523, 17.255], [5.682, 10.192, 17.64], [9.771, 10.08, 18.984], [4.221, 3.222, 18.946], [1.923, 8.369, 23.119], [4.341, 4.533, 14.678], [6.846, 6.621, 21.309], [1.6, 10.119, 21.303], [10.325, 10.289, 15.297], [0.214, 6.754, 17.376], [5.491, 4.861, 19.367], [9.616, 4.874, 23.065], [9.649, 2.889, 18.954], [9.617, 8.37, 23.06], [8.323, 6.619, 22.692], [4.317, 3.126, 21.114], [9.57, 6.622, 21.104], [7.175, 4.871, 23.122], [3.068, 3.117, 22.698], [8.324, 10.12, 22.689], [5.734, 1.37, 21.597], [9.573, 10.122, 21.104], [3.07, 10.117, 22.695], [2.847, 4.962, 19.466], [4.143, 6.649, 18.934], [8.425, 1.066, 18.638], [1.579, 4.946, 17.918], [3.069, 6.617, 22.698], [5.735, 8.372, 21.597], [4.216, 10.152, 18.994], [3.148, 1.194, 18.26], [0.263, 3.313, 17.332], [9.073, 3.466, 15.801], [1.909, 3.427, 15.0], [3.102, 8.549, 18.668], [1.624, 0.369, 15.354], [9.775, 5.21, 15.158], [9.57, 1.591, 15.402], [5.135, 8.728, 14.777], [10.42, 8.246, 14.814], [6.791, 9.968, 14.234], [5.581, 2.715, 14.763], [1.596, 7.684, 14.007], [1.687, 8.214, 17.324], [3.418, 9.907, 14.756], [8.132, 3.384, 17.722], [6.626, 4.813, 17.389], [4.114, 6.82, 15.415], [2.949, 3.601, 17.418], [6.717, 8.258, 17.502], [2.406, 5.94, 13.998]]}, "run_times": ["melt and quench of 2 cells with the learned potential PET-MAD, 64 runs (162 atoms): 3,751 to 5,517 s each on 4 vCPUs (AMD EPYC).", "r²SCAN relaxation, 128 runs (162 atoms): 134 to 1,151 s each on 16 vCPUs (AMD EPYC, Intel Xeon).", "HSE06 single point, 4 runs (162 atoms): 426 to 586 s each on 16 vCPUs (AMD EPYC)."]}